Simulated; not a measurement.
{"formula": "Pd3In", "space_group": "Pmmn", "property": "optical response and colour of a metal", "method": {"name": "r²SCAN", "program": "dft", "known_error": "In our tests on 21 metals, its reflectance near 633 nm missed the measured one by 4 percentage points in the median, but by 19 to 28 in copper, TiN and AuAl₂, and in an earlier test by 38 in VN."}, "notes": ["The spectrum is that of independent particles, without local fields or spin–orbit coupling. The free electrons' damping isn't calculated, but taken as 0.1 eV. The transitions between bands are smeared by 0.1 eV, and their lifetimes, which would smooth peaks and dips, are left out.", "A reflectance is a flat surface's at normal incidence, and the colour is that of its mirror reflection in daylight. They and ε are means over polarisations. The film is free-standing and has that mean ε, and the sunlight is AM1.5G. The sphere is far smaller than the wavelength, and a value for a range is a mean over photon energy.", "The lowest plasmon is taken as the first energy at which ε₁ rises through zero with an ε₂ under 2, or under 5 if that zero is sharp."], "caution": "The crystal's structure or ground state is in some doubt; see the notes after the results.", "structure": {"origin_choice": 2, "cell": {"a": 4.613, "b": 5.813, "c": 4.77}, "sites": [["Pd", "2a", 0.25, 0.25, 0.1854], ["Pd", "4e", 0.25, 0.5014, 0.681], ["In", "2b", 0.25, 0.75, 0.1806]], "relaxed_in": "r²SCAN", "starting_structure": "a calculated one from the Alexandria database"}, "values": {"unscreened_plasma_energy_of_free_electrons_eV": 5.5, "least_unscreened_plasma_energy_over_polarisations_eV": 5.34, "polarisation_of_plasmon_and_onset": "none, as they are those of the mean ε", "lowest_plasmon_eV": null, "interband_onset_eV": null, "reflectance_percent": {"450 nm": 54, "550 nm": 59, "633 nm": 62, "650 nm": 63}, "permittivity_at_633_nm": {"ε1": -8.2, "ε2": 17}, "interband_ε2": {"0.5 eV": 61, "0.75 eV": 30, "1 eV": 25, "1.25 eV": 26, "1.5 eV": 24, "2 eV": 17, "3 eV": 9.4, "5 eV": 5.1}, "plasmonic_quality_−ε1/ε2_at_633_nm": 0.47, "colour_CIELAB": {"L*": 82, "a*": 0, "b*": 5, "C*": 5}, "sunlight_absorbed_by_an_opaque_piece_percent": 35, "daylight_through_a_10_nm_film_percent": 28, "width_of_hyperbolic_range_eV": 0.0, "absorption_of_a_small_sphere_in_water_um2_per_um3": {"400 to 700 nm": 21, "700 to 1350 nm": 5.1}, "mean_interband_ε2_from_800_to_2500_nm": 30}, "ground_state": {"method": "r²SCAN", "program": "dft", "energy_above_hull_meV_per_atom": 14, "magnetic_order": "none"}, "notes_on_the_results": {"notes": ["The free electrons' plasma energy is 5.50 eV (5.6 along a, 5.3 along b and 5.6 along c). The mean ε₁ first rises through zero at 6.01 eV, but with an ε₂ of 3.7 that is too damped to count as a plasmon. With such a loss a zero counts only if its width is under a fifth of its energy, and this one's width is 4.62 eV. The mean ε has no plasmon up to 24 eV.", "The mean ε₂ of the transitions between bands is already over 1 at 0.3 eV, the lowest energy that is looked at, so no onset is given.", "At 633 nm, depending on the polarisation, it reflects 60% along a, 66% along b and 60% along c, a contrast of 7 points by the unrounded values.", "The absorption of a small sphere of it in water has no strong, clear peak between 0.5 and 5 eV, but rises to 83 μm² per μm³ by 5 eV. The sphere's plasmon needs ε₁ near −3.5 and a small ε₂.", "From 1.07 eV to 1.24 eV, ε₁ is negative for one polarisation and positive for another, and that is the widest of several such stretches. But to count as hyperbolic it has to be larger in size than ε₂ in both, and no such range is 0.05 eV wide. Within that stretch it comes nearest at 1.16 eV, where ε is −19 + 25i along a, 1.7 + 36i along b and −19 + 22i along c.", "The remaining notes are on the crystal's structure and ground state.", "The crystal lies 14 meV per atom above another structure of this formula, one from the Materials Project in space group I4/mmm."]}, "run_times": {"this_property": ["r²SCAN single point with independent-particle optics (8 atoms, 480 k-points, 240-point k-mesh for the optics, 139 bands, k·p interpolation between the k-points): 3.0 min on 4 vCPUs (Intel Xeon)."]}}